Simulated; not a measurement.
{"formula": "Mo5Fe", "space_group": "Cmmm", "property": "Bader charges", "method": {"name": "r²SCAN, with Bader's analysis of the density", "program": "our DFT code", "known_error": "In our tests on over 100 crystals, our DFT code's and VASP's mean charges of an element differed by 0.01 e in the median, and by about 0.3 e at most, in perchlorates, where our DFT code's match a calculation with all the electrons."}, "notes": ["A Bader charge is not an oxidation state: in a salt it's usually smaller, and in an alloy it also counts how the atoms share the space.", "Our own script averages the atoms' charges, and gives any maximum of the density on a bond between two like atoms of a non-metal or metalloid to those atoms.", "Electrons between the atoms, as in an electride, count as an atom's unless the density has a maximum there.", "The remaining notes are on the crystal's structure and ground state.", "r²SCAN puts the magnetic metals Cr, Fe and Co too low in energy beside many of their compounds, so one that has been made can seem unstable, most of all where that element is among its competing phases.", "r²SCAN can give a metal moments that are too large, or that the real one lacks, and can choose the wrong order."], "structure": {"cell": {"a": 3.149, "b": 13.156, "c": 4.374}, "sites": [["Mo", "2a", 0, 0, 0], ["Mo", "4i", 0, 0.3366, 0], ["Mo", "4j", 0, 0.1654, 0.5], ["Fe", "2c", 0.5, 0, 0.5]], "relaxed_in": "r²SCAN", "starting_structure": "a calculated one from the Alexandria database"}, "values": {"mean_charges_e": {"Mo": 0.02, "Fe": -0.09}, "mean_basin_volumes_Å3": {"Mo": 15.6, "Fe": 12.6}}, "ground_state": {"method": "r²SCAN", "program": "our DFT code", "energy_above_hull_meV_per_atom": 99, "magnetic_order": "antiferromagnetic"}, "run_times": {"this_property": ["Our DFT code, r²SCAN single point with Bader charges (12 atoms, 486 k-points, spin-polarised): 72 s on 16 vCPUs (Intel Xeon)."]}}